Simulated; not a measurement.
{"material": "amorphous SiO₂/largely crystalline HfO₂ with an oxide layer of 50% Hg and 50% Ta", "family": "dipole layers between amorphous silica and largely crystalline hafnia", "design": {"dopant": "Hg", "codopant": "Ta", "share": 50}, "added_cations_1e14_per_cm2": {"Hg": 3.63, "Ta": 3.63}, "method": "Learned potentials made this structure. NEP89 quenched the two films, and PET-MAD relaxed them, and then, with every mass set to 25 u, melted the middle of the stack at 5000 K, held it at 3200 K for 4.5 ps, cooled it to 1400 K in 9 ps and then to 100 K, and relaxed it. r²SCAN at 500 eV (PAW, Γ point, dipole correction) then relaxed it for up to 12 steps, towards 0.12 eV/Å. Atoms tagged 0 stayed where the potentials put them, and those tagged 2 moved as one body. The undoped stacks' and crystalline oxides' values were calculated beforehand in the DFT code, with the same PAW files. A threshold shift is the vacuum step of a blank, which is the same stack with a layer of HfO₂, less this stack's.", "check_against_measurements": "This method missed its check: for six elements, differences between mean shifts were 0.32 V off, where 0.25 was allowed and predicting no change gives 0.44. That supports a large change's direction, and not its size. The other quantities are unchecked. No measured shift was compared for Hg.", "limits": "There is no silicon channel, gate metal or fixed charge, and the layer was put at the interface by hand. The potentials have no explicit long-range electrostatics. PET-MAD's energies favour large dipoles more than r²SCAN's do, so it probably exaggerates differences between layers. The slab's free faces can set its gap. The melt's height is fixed by an assumed volume for each oxide, which the added thickness mostly repeats.", "note": "This is one small glass. Its step scatters from glass to glass by 0.6 to 1.2 V, depending on the layer, so only the mean of many is a prediction. A state's shares are as the DFT code divides it among the atoms, and another division would give other shares.", "zero_of_the_shifts": "The blank only adds HfO₂ to HfO₂, which should shift nothing, yet its vacuum step lies 0.26 ± 0.05 V from that of the stack with no layer, for an unknown cause. So the zero of these shifts is unsure by about that much, and those from the blank were mostly more negative than the measured ones.", "r2SCAN": {"vacuum_step_hafnia_less_silica_eV": -1.252, "slab_gap_eV": 2.447, "highest_filled_state_shares": {"Si": 0.04, "O": 0.76, "Hf": 0.0, "Ta": 0.01, "Hg": 0.19}, "lowest_empty_state_shares": {"Si": 0.04, "O": 0.49, "Hf": 0.01, "Ta": 0.01, "Hg": 0.45}, "threshold_shift_V": 0.011, "largest_force_left_eV_per_angstrom": 0.067, "dopants": {"Hg": {"effective_coordination_number": 2.88, "oxygen_bond_angstrom": 2.104, "share_of_its_oxygens_on_Si": 0.8, "share_of_its_oxygens_on_Hf": 0.1}, "Ta": {"effective_coordination_number": 4.84, "oxygen_bond_angstrom": 1.924, "share_of_its_oxygens_on_Si": 0.19, "share_of_its_oxygens_on_Hf": 0.81}}, "Si_O_Si_bridges": 41, "oxygens_on_one_Si": 14, "O_O_bonds": 0}, "structure_from_the_learned_potentials": {"cell_angstrom": [10.5, 10.5, 29.0], "elements": "Si Si O O O O Si Si O Si Si Si O O Si O O O O O Si Si Si O Si Si O O Si Si O Si O O O O O Si Si O O O O O O O O O O O Si O Si O O O Si O O O Si O O O O O O O O Si Si O O O O O Hf Hf Hf O O O Hf O O O O O Hf O Hf O Hf O O O O Hf O O Hf O Hf Hf Hf O O Hf Hf O Hf O O O O O Hf O O O O O Hf Hf Hf O Hf O Hf O O O O O O Hf O O O O O Hf O Hf O O O O Ta O Hg Hg O O Ta Ta O O Hg O O O Hg Ta O O", "tags": "1110111010001000001010101001111100010000111001100100101001011110011001011121111112121222212121211222122211121122221211122121211222111122222211211111111111111111111111", "positions_angstrom": [[3.56, 3.314, 15.669], [8.029, 1.152, 8.995], [1.451, 3.194, 10.411], [2.651, 1.291, 6.998], [0.142, 3.645, 15.376], [6.593, 4.048, 18.464], [9.248, 7.95, 12.88], [8.625, 1.405, 5.889], [8.748, 4.131, 13.671], [2.862, 2.906, 6.929], [1.826, 6.92, 8.282], [10.411, 3.842, 5.839], [8.997, 7.896, 14.461], [6.499, 3.457, 7.162], [7.624, 4.631, 7.206], [4.256, 3.054, 6.007], [7.015, 5.874, 6.382], [8.949, 10.359, 5.466], [5.638, 7.365, 11.775], [7.37, 8.236, 5.34], [8.475, 0.286, 11.768], [3.783, 0.12, 7.036], [2.465, 4.172, 9.745], [3.461, 9.398, 6.005], [6.981, 6.816, 11.124], [7.291, 8.768, 8.547], [8.755, 1.414, 7.532], [4.026, 0.263, 18.037], [9.345, 3.165, 12.51], [7.718, 4.052, 10.101], [8.905, 1.604, 12.672], [1.363, 6.95, 13.658], [2.096, 7.242, 5.135], [6.136, 8.044, 7.657], [7.091, 1.838, 5.403], [2.765, 7.678, 13.266], [9.135, 4.276, 6.752], [0.604, 6.722, 5.623], [6.324, 7.329, 6.193], [3.176, 3.6, 8.387], [2.62, 3.088, 14.338], [1.747, 10.497, 13.57], [7.287, 2.521, 9.605], [7.843, 4.937, 8.77], [9.776, 2.42, 5.257], [7.392, 7.83, 9.868], [1.642, 8.312, 9.068], [1.421, 3.504, 6.422], [3.222, 7.095, 7.458], [6.782, 5.153, 10.914], [3.409, 7.758, 5.98], [8.639, 8.682, 7.588], [9.036, 4.022, 15.294], [4.869, 7.239, 5.471], [8.227, 6.967, 12.124], [10.0, 7.893, 5.358], [8.78, 8.806, 5.939], [1.634, 0.294, 9.869], [7.026, 10.352, 8.794], [1.956, 5.726, 9.391], [1.178, 3.81, 14.132], [4.994, 2.607, 15.699], [8.999, 3.782, 11.063], [5.224, 0.85, 6.811], [3.758, 9.966, 8.497], [7.988, 2.858, 15.755], [3.431, 9.01, 10.872], [0.204, 5.249, 5.002], [0.657, 6.54, 7.24], [2.576, 9.568, 9.572], [5.748, 2.313, 6.29], [8.957, 0.646, 10.237], [0.455, 3.119, 12.848], [1.228, 4.115, 18.461], [7.894, 2.539, 23.992], [3.922, 5.121, 18.521], [7.916, 5.631, 17.879], [5.112, 4.304, 19.825], [5.121, 8.05, 19.8], [1.312, 0.798, 18.504], [1.467, 5.36, 13.81], [2.644, 6.044, 23.986], [7.892, 9.845, 17.845], [10.336, 2.542, 23.935], [8.583, 7.616, 17.764], [7.896, 6.038, 23.988], [2.637, 9.543, 23.99], [10.289, 7.795, 21.979], [9.04, 7.791, 23.565], [0.97, 2.496, 20.34], [6.454, 9.539, 22.465], [4.262, 7.795, 15.79], [9.041, 0.788, 23.567], [0.866, 6.093, 20.359], [7.567, 4.286, 22.176], [6.907, 0.143, 12.039], [6.254, 9.61, 20.398], [3.788, 0.79, 23.565], [5.04, 0.789, 21.981], [7.569, 0.787, 22.179], [9.905, 7.988, 16.224], [5.04, 7.788, 21.978], [3.788, 7.792, 23.562], [3.79, 4.291, 23.567], [10.21, 0.686, 19.872], [2.528, 9.632, 16.415], [4.372, 10.115, 14.535], [1.204, 6.044, 22.459], [6.543, 1.77, 14.91], [5.942, 6.146, 20.243], [6.454, 6.038, 22.464], [7.568, 7.79, 22.177], [5.04, 4.289, 21.982], [10.291, 0.79, 21.98], [0.967, 9.464, 20.272], [10.337, 6.043, 23.932], [10.123, 7.718, 19.725], [6.597, 0.965, 18.491], [0.73, 8.059, 18.054], [2.318, 7.794, 22.171], [2.319, 0.793, 22.174], [9.016, 1.157, 18.249], [6.453, 2.536, 22.465], [4.857, 9.645, 16.546], [1.201, 9.544, 22.46], [6.234, 2.51, 20.371], [5.018, 0.701, 19.802], [10.332, 9.544, 23.935], [1.204, 2.542, 22.462], [2.643, 2.543, 23.991], [3.666, 7.719, 18.322], [6.105, 6.156, 17.081], [8.92, 2.484, 20.409], [6.614, 0.036, 16.01], [5.079, 9.539, 23.933], [9.041, 4.287, 23.563], [5.085, 2.539, 23.939], [5.086, 6.043, 23.938], [7.889, 9.539, 23.998], [2.319, 4.292, 22.176], [3.7, 9.515, 20.117], [10.307, 4.382, 19.874], [10.29, 4.288, 21.977], [2.32, 9.396, 18.53], [6.049, 2.454, 13.169], [9.337, 9.765, 16.486], [3.674, 4.929, 15.805], [9.256, 9.462, 12.27], [4.304, 6.3, 16.978], [3.765, 2.546, 19.673], [3.619, 6.757, 11.265], [5.238, 9.773, 11.427], [6.071, 8.769, 17.998], [2.748, 2.616, 16.862], [2.164, 2.543, 18.632], [7.776, 2.502, 18.948], [3.684, 4.604, 10.828], [8.942, 5.983, 19.66], [1.566, 1.285, 11.702], [8.992, 9.499, 19.611], [0.228, 7.315, 12.585], [9.032, 3.885, 18.264], [4.838, 3.473, 12.032], [2.693, 9.299, 14.531], [8.849, 5.435, 16.088], [1.162, 7.733, 15.087]]}, "structure_after_r2SCAN": {"cell_angstrom": [10.5, 10.5, 29.0], "elements": "Si Si O O O O Si Si O Si Si Si O O Si O O O O O Si Si Si O Si Si O O Si Si O Si O O O O O Si Si O O O O O O O O O O O Si O Si O O O Si O O O Si O O O O O O O O Si Si O O O O O Hf Hf Hf O O O Hf O O O O O Hf O Hf O Hf O O O O Hf O O Hf O Hf Hf Hf O O Hf Hf O Hf O O O O O Hf O O O O O Hf Hf Hf O Hf O Hf O O O O O O Hf O O O O O Hf O Hf O O O O Ta O Hg Hg O O Ta Ta O O Hg O O O Hg Ta O O", "tags": "1110111010001000001010101001111100010000111001100100101001011110011001011121111112121222212121211222122211121122221211122121211222111122222211211111111111111111111111", "positions_angstrom": [[3.596, 3.63, 15.592], [8.007, 1.179, 8.992], [1.593, 3.213, 10.508], [2.651, 1.291, 6.998], [0.1, 3.923, 15.362], [6.548, 4.474, 18.396], [9.29, 8.109, 12.855], [8.625, 1.405, 5.889], [8.693, 4.273, 13.627], [2.862, 2.906, 6.929], [1.826, 6.92, 8.282], [10.411, 3.842, 5.839], [9.018, 8.148, 14.433], [6.499, 3.457, 7.162], [7.624, 4.631, 7.206], [4.256, 3.054, 6.007], [7.015, 5.874, 6.382], [8.949, 10.359, 5.466], [5.689, 7.41, 11.824], [7.37, 8.236, 5.34], [8.476, 0.41, 11.774], [3.783, 0.12, 7.036], [2.512, 4.218, 9.74], [3.461, 9.398, 6.005], [7.029, 6.871, 11.16], [7.291, 8.768, 8.547], [8.755, 1.414, 7.532], [4.016, 0.65, 17.962], [9.342, 3.279, 12.515], [7.723, 4.075, 10.106], [8.885, 1.721, 12.703], [1.408, 7.161, 13.676], [2.096, 7.242, 5.135], [6.136, 8.044, 7.657], [7.091, 1.838, 5.403], [2.825, 7.854, 13.284], [9.135, 4.276, 6.752], [0.604, 6.722, 5.623], [6.324, 7.329, 6.193], [3.176, 3.6, 8.387], [2.598, 3.321, 14.333], [1.796, 10.656, 13.485], [7.253, 2.552, 9.602], [7.843, 4.937, 8.77], [9.776, 2.42, 5.257], [7.398, 7.849, 9.87], [1.663, 8.306, 9.084], [1.421, 3.504, 6.422], [3.222, 7.095, 7.458], [6.843, 5.206, 10.944], [3.409, 7.758, 5.98], [8.639, 8.682, 7.588], [8.989, 4.264, 15.25], [4.869, 7.239, 5.471], [8.3, 7.073, 12.123], [10.0, 7.893, 5.358], [8.78, 8.806, 5.939], [1.627, 0.306, 9.878], [7.026, 10.352, 8.794], [1.908, 5.704, 9.355], [1.15, 4.027, 14.12], [5.014, 2.894, 15.54], [9.029, 3.808, 11.027], [5.224, 0.85, 6.811], [3.758, 9.966, 8.497], [7.967, 3.095, 15.76], [3.462, 9.051, 10.866], [0.204, 5.249, 5.002], [0.657, 6.54, 7.24], [2.568, 9.593, 9.57], [5.748, 2.313, 6.29], [8.95, 0.745, 10.239], [0.435, 3.296, 12.864], [1.172, 4.534, 18.384], [7.821, 2.974, 23.925], [3.848, 5.518, 18.461], [7.877, 6.035, 17.765], [5.069, 4.725, 19.755], [5.082, 8.472, 19.734], [1.285, 1.222, 18.44], [1.481, 5.567, 13.794], [2.571, 6.479, 23.919], [7.886, 10.258, 17.732], [10.263, 2.977, 23.868], [8.564, 8.014, 17.616], [7.823, 6.473, 23.92], [2.564, 9.978, 23.922], [10.216, 8.23, 21.911], [8.967, 8.226, 23.498], [0.908, 2.927, 20.271], [6.38, 9.974, 22.398], [4.2, 8.142, 15.714], [8.968, 1.223, 23.5], [0.813, 6.519, 20.289], [7.494, 4.721, 22.108], [6.916, 0.21, 12.057], [6.196, 10.038, 20.334], [3.715, 1.226, 23.498], [4.967, 1.224, 21.913], [7.496, 1.222, 22.112], [9.936, 8.418, 16.166], [4.967, 8.224, 21.911], [3.715, 8.227, 23.495], [3.717, 4.726, 23.5], [10.166, 1.106, 19.797], [2.516, 9.976, 16.35], [4.408, 10.409, 14.485], [1.131, 6.479, 22.392], [6.577, 2.021, 14.818], [5.876, 6.567, 20.182], [6.381, 6.473, 22.397], [7.495, 8.226, 22.11], [4.967, 4.725, 21.915], [10.218, 1.226, 21.912], [0.916, 9.898, 20.211], [10.264, 6.478, 23.865], [10.078, 8.138, 19.669], [6.566, 1.371, 18.421], [0.704, 8.482, 18.008], [2.245, 8.23, 22.104], [2.246, 1.229, 22.106], [8.996, 1.571, 18.18], [6.38, 2.972, 22.398], [4.842, 9.981, 16.524], [1.128, 9.979, 22.393], [6.19, 2.935, 20.291], [4.981, 1.123, 19.731], [10.259, 9.979, 23.867], [1.132, 2.978, 22.395], [2.57, 2.978, 23.924], [3.648, 8.139, 18.237], [6.045, 6.575, 17.024], [8.858, 2.892, 20.342], [6.62, 0.342, 15.967], [5.006, 9.974, 23.865], [8.968, 4.723, 23.495], [5.012, 2.974, 23.872], [5.013, 6.478, 23.871], [7.816, 9.975, 23.93], [2.246, 4.728, 22.108], [3.65, 9.941, 20.052], [10.255, 4.812, 19.797], [10.218, 4.724, 21.91], [2.288, 9.81, 18.469], [6.159, 2.637, 13.033], [9.352, 10.194, 16.379], [3.751, 5.245, 15.703], [9.295, 9.606, 12.231], [4.251, 6.648, 16.909], [3.719, 2.969, 19.636], [3.641, 6.862, 11.269], [5.263, 9.822, 11.421], [6.07, 9.159, 17.962], [2.833, 3.031, 16.866], [2.125, 2.97, 18.585], [7.73, 2.912, 18.871], [3.757, 4.746, 10.741], [8.894, 6.418, 19.557], [1.708, 1.395, 11.713], [8.949, 9.907, 19.524], [0.288, 7.522, 12.588], [8.99, 4.299, 18.203], [4.888, 3.622, 11.952], [2.767, 9.512, 14.501], [8.72, 5.689, 15.976], [1.194, 7.957, 15.093]]}, "run_times": ["melt and quench of 2 cells with the learned potential PET-MAD, 64 runs (166 atoms): 2,967 to 5,848 s each on 4 vCPUs (AMD EPYC, Intel Xeon).", "r²SCAN relaxation, 120 runs (166 atoms): 178 to 1,209 s each on 16 vCPUs (AMD EPYC, Intel Xeon).", "HSE06 single point, 3 runs (166 atoms): 631 to 930 s each on 16 vCPUs (AMD EPYC, Intel Xeon)."]}